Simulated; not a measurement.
{"formula": "C10H6Cl2N2S2", "space_group": "P-1", "property": "orbital make-up of the electronic states", "method": {"name": "r²SCAN+rVV10, with Löwdin's projections of the states", "program": "our DFT code", "known_error": "In our tests on 61 crystals, our DFT code and VASP agreed within 0.05 eV on a centre and 1 point on a share nine times in ten, but another choice of orbitals often changes a share by 10 to 60% of itself, and typically moves a centre by 0.1 eV, or by 0.3 for an early metal's d and 0.7 for a metal's p."}, "notes": ["Our DFT code projects the states on free atoms' orbitals, made orthogonal by Löwdin's method, and our own script averages over energy, so counts and shares are approximate.", "A shell's centre is the mean energy of the middle 80% of its filled states, over all its element's atoms, and its marks are the means around their 10% and 90% points. Its count includes its share of the bonds, so a formally empty shell has one too.", "What a shell has below the lowest energy that is counted, as in the 2s bands of N, O and F, is left out, so its count can be short.", "Energies are from the valence-band top, and states are counted down to −12 eV. A shell may have gaps between its marks, so its centre is a mean and needn't be a level. Weight in a distant band can pull a mark far out, and the centre too.", "The shares of the highest filled and the lowest empty state are means over any states that are degenerate with them. Those within 0.3 eV can differ, since a flatter band nearby can outweigh that state.", "The rest of the states lies in shells that aren't named, such as most elements' outer s, or in no orbital, as between the atoms.", "The remaining notes are on the crystal's structure and ground state.", "In a crystal of molecules, the gap in r²SCAN+rVV10 was typically 35 to 45% narrower than by G₀W₀ in our tests."], "values": {"filled_shells": {"C 2p": {"electrons_per_atom": 2.6, "centre_eV": -5.38, "lower_mark_eV": -9.3, "upper_mark_eV": -1.3}, "H 1s": {"electrons_per_atom": 0.7, "centre_eV": -6.09, "lower_mark_eV": -10.0, "upper_mark_eV": -2.7}, "N 2p": {"electrons_per_atom": 3.5, "centre_eV": -3.81, "lower_mark_eV": -9.1, "upper_mark_eV": -1.3}, "S 3p": {"electrons_per_atom": 3.8, "centre_eV": -3.54, "lower_mark_eV": -7.7, "upper_mark_eV": -0.9}, "Cl 3p": {"electrons_per_atom": 5.1, "centre_eV": -2.94, "lower_mark_eV": -6.0, "upper_mark_eV": -1.7}}, "shares_within_0.3_eV_of_the_valence_band_top_percent": {"C 2p": 56, "S 3p": 27, "N 2p": 15, "Cl 3p": 1, "the rest": 1}, "shares_within_0.3_eV_of_the_conduction_band_bottom_percent": {"C 2p": 59, "N 2p": 13, "Cl 3p": 12, "S 3p": 9, "H 1s": 1, "the rest": 7}, "shares_of_the_highest_filled_state_percent": {"C 2p": 61, "S 3p": 22, "N 2p": 15, "Cl 3p": 1, "the rest": 1}, "shares_of_the_lowest_empty_state_percent": {"C 2p": 59, "N 2p": 13, "Cl 3p": 12, "S 3p": 7, "H 1s": 1, "the rest": 8}}, "structure": {"cell": {"a": 6.175, "b": 7.241, "c": 12.354, "alpha": 92.78, "beta": 99.25, "gamma": 99.7}, "sites": [["C", "2i", 0.0782, 0.4712, 0.1072], ["C", "2i", 0.0962, 0.0689, 0.914], ["C", "2i", 0.1211, 0.9001, 0.2652], ["C", "2i", 0.1394, 0.9903, 0.0989], ["C", "2i", 0.1546, 0.5721, 0.9358], ["C", "2i", 0.1672, 0.6541, 0.7671], ["C", "2i", 0.197, 0.8689, 0.3816], ["C", "2i", 0.2348, 0.5432, 0.0445], ["C", "2i", 0.2373, 0.0624, 0.0122], ["C", "2i", 0.2645, 0.7201, 0.671], ["H", "2i", 0.0721, 0.7763, 0.4159], ["H", "2i", 0.1572, 0.7966, 0.6188], ["H", "2i", 0.3541, 0.8174, 0.3919], ["H", "2i", 0.4117, 0.5735, 0.0772], ["H", "2i", 0.4151, 0.1142, 0.0249], ["H", "2i", 0.4296, 0.8046, 0.6981], ["N", "2i", 0.2552, 0.9688, 0.2008], ["N", "2i", 0.2865, 0.6417, 0.8621], ["S", "2i", 0.1214, 0.4175, 0.2429], ["S", "2i", 0.1631, 0.1464, 0.7912], ["Cl", "2i", 0.2535, 0.092, 0.4643], ["Cl", "2i", 0.2995, 0.5211, 0.5841]], "relaxed_in": "r²SCAN+rVV10", "starting_structure": "a measured one from the Crystallography Open Database"}, "ground_state": {"method": "r²SCAN+rVV10", "program": "our DFT code", "energy_above_hull_meV_per_atom": 277, "magnetic_order": "none"}, "run_times": {"this_property": ["Our DFT code, r²SCAN+rVV10 single point with density of states (44 atoms, 60 k-points, 400-point k-mesh for the density of states): 96 s on 16 vCPUs (AMD EPYC)."]}}